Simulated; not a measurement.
{"formula": "Cu2MoBr6", "space_group": "C2/m", "property": "plasma frequency and Fermi velocity", "method": {"name": "r²SCAN+U+rVV10 (U = 2.7 eV on Mo)", "program": "The DFT code and BoltzTraP2 26.3.1", "known_error": "In our tests on 28 metals, its plasma frequencies missed the measured ones by 13% in the median and were mostly too high, most of all in the magnets Fe and FeSn, at 1.7 and 2.6 times the measured."}, "notes": ["BoltzTraP2 interpolated the bands from 998 irreducible k-points. The sums over the Fermi surface are at 300 K, without spin–orbit coupling. The plasma frequency is Drude's, unscreened. All electrons are taken to have one mean free path λ, which isn't calculated. Correlations that make electrons heavier are left out.", "These figures depend on the U, and this method can leave a real Mott insulator metallic.", "These are the figures of the magnetic order that is given, and can change much with that order.", "The remaining notes are on the crystal's structure and ground state.", "r²SCAN binds monovalent Cu in halides too weakly against divalent Cu and the metal, by 0.3 to 0.5 eV for each Cu atom in our tests against measurement. So it makes the real CuCl, CuBr and CuI unstable, and halides with less Cu too stable.", "r²SCAN+U+rVV10 can choose the wrong magnetic order, or give one to a crystal that really has none."], "caution": "The crystal's structure or ground state is in some doubt; see the notes after the results.", "structure": {"cell": {"a": 6.501, "b": 11.625, "c": 6.454, "beta": 105.29}, "sites": [["Cu", "4g", 0, 0.127, 0], ["Mo", "2c", 0, 0, 0.5], ["Br", "4i", 0.2718, 0, 0.2651], ["Br", "8j", 0.2109, 0.1613, 0.7562]], "relaxed_in": "r²SCAN+U+rVV10 (U = 2.7 eV on Mo)", "starting_structure": "a calculated one from the Alexandria database"}, "values": {"plasma_frequency_eV": 0.74, "rms_fermi_velocity_1e5_m_per_s": 0.95, "resistivity_times_mean_free_path_1e-16_ohm_m2": 90.5, "lowest_plasma_frequency_eV": 0.62, "highest_plasma_frequency_eV": 0.91, "resistivity_times_mean_free_path_along_best_axis_1e-16_ohm_m2": 64.4, "resistivity_times_mean_free_path_along_worst_axis_1e-16_ohm_m2": 114, "spin_polarisation_of_current_percent": -100}, "ground_state": {"method": "r²SCAN+U+rVV10", "program": "dft", "energy_above_hull_meV_per_atom": 56, "magnetic_order": "ferrimagnetic", "kind_of_order_is_decided_in_this_method": false}, "notes_on_the_results": {"notes": ["The plasma frequency is 0.91 eV at 14° from the normal to the ab plane, 0.67 at 14° from a and 0.62 along b, with a root mean square of 0.74.", "The resistivity times λ is 64.4 × 10⁻¹⁶ Ω m² at 14° from the normal to the ab plane, 113 at 14° from a and 114 along b, with a harmonic mean of 90.5.", "The mean plasma frequency is 0.00 eV for the majority spin and 0.74 eV for the minority spin, which add in squares. In these sums the two spins have 0.00 and 0.62 states per eV and atom. With one relaxation time, the current's spin polarisation is 100%, in favour of the minority spin.", "The remaining notes are on the crystal's structure and ground state.", "The crystal's relaxation moved far from the starting structure.", "The crystal's relaxation began in space group C2/c with 18 atoms in the primitive cell, and ended within 0.03 Å of the higher symmetry of space group C2/m.", "The magnetic order is undecided, since the lowest states are too close to rank with confidence.", "The crystal comes out as a metal with its U, which suits insulators: a U favours moments, and an order of charges or orbitals that would open a gap can be missed."]}, "run_times": {"this_property": ["r²SCAN+U+rVV10 single point with band energies, 9 runs (18 atoms, 224 k-points, spin-polarised): from 60 s (bands at 47 k-points) to 6.0 min (bands at 320 k-points) on 16 vCPUs, summing to 30 min.", "BoltzTraP2, band interpolation and Boltzmann transport, 4 runs (18 atoms, 6 bands): from 2 s (47 irreducible k-points) to 5 s (998 irreducible k-points) on 4 vCPUs, summing to 12 s.", "Together these used 8.0 vCPU-hours."]}}